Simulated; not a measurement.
{"formula": "CrRhAs", "space_group": "P-62m", "property": "shifts of the vibrations at Γ with pressure", "method": {"name": "harmonic modes at Γ, from force constants by displacements in r²SCAN, in cells with 2% less and more volume, with the shape and atoms relaxed, in the same magnetic order", "program": "The DFT code, with our own scripts for the modes and their slopes", "known_error": "In our only test on a metal, Sb, the slope was nearly twice the measured one, while in 14 insulators without moments, half of 62 measured slopes, all under 10 cm⁻¹ per GPa, were met within 0.4."}, "notes": ["A Grüneisen parameter is −d ln ν/d ln V, and a slope is that times the frequency over the bulk modulus, both at zero pressure and 0 K.", "In our tests, two codes' Grüneisen parameters differed by up to 0.15 for lines above 170 cm⁻¹, and mostly by up to 0.4 for those from 90 to 150, and none under 90 was compared. For a line near 90 cm⁻¹ that pressure softens fast, they were −5.9 and −4.4.", "In our tests on 20 non-magnetic metals in r²SCAN, 1.5 times the k-points along each axis changed the highest line's Grüneisen parameter by 3% or less in 18, and by 10 and 14% in the other two.", "The magnetic order lowers the symmetry, and so splits some lines. Their means are given.", "The k-points can move a metal's low modes far: in our tests a denser mesh raised one by half in one metal, and made a large imaginary one real in another.", "The remaining notes are on the crystal's structure and ground state.", "r²SCAN can give a metal moments that are too large, or that the real one lacks, and can choose the wrong order.", "r²SCAN's large moments on Cr made several metals' volumes over 5% too large in our tests."], "caution": "Some of these results are doubtful; see the notes after them.", "structure": {"cell": {"a": 6.438, "c": 3.747}, "sites": [["Cr", "3f", 0.4086, 0, 0], ["Rh", "3g", 0.7448, 0, 0.5], ["As", "1a", 0, 0, 0], ["As", "2d", "1/3", "2/3", 0.5]], "relaxed_in": "r²SCAN", "starting_structure": "a measured one from the Crystallography Open Database"}, "values": {"highest_mode_slope_cm-1_per_GPa": 3.3, "highest_mode_gruneisen_parameter": 2.04, "least_gruneisen_parameter_of_modes_from_50_cm-1": 1.1, "modes": [{"frequency_cm-1": 105, "symmetry": "A2″", "allowed_in": "infrared", "gruneisen_parameter": 1.1, "slope_cm-1_per_GPa": 0.7, "kinetic_energy_and_motion": "As 59%, Rh 32%"}, {"frequency_cm-1": 105, "symmetry": "E″", "allowed_in": "Raman", "gruneisen_parameter": 3.5, "slope_cm-1_per_GPa": 2.3, "kinetic_energy_and_motion": "Rh 99%"}, {"frequency_cm-1": 117, "symmetry": "E′", "allowed_in": "Raman and infrared", "gruneisen_parameter": 2.6, "slope_cm-1_per_GPa": 1.9, "kinetic_energy_and_motion": "Cr 86%"}, {"frequency_cm-1": 130, "symmetry": "A1″", "allowed_in": "neither Raman nor infrared", "gruneisen_parameter": 1.6, "slope_cm-1_per_GPa": 1.3, "kinetic_energy_and_motion": "As 100%"}, {"frequency_cm-1": 136, "symmetry": "A2′", "allowed_in": "neither Raman nor infrared", "gruneisen_parameter": 1.8, "slope_cm-1_per_GPa": 1.5, "kinetic_energy_and_motion": "Rh 58%, Cr 42%"}, {"frequency_cm-1": 143, "symmetry": "E′", "allowed_in": "Raman and infrared", "gruneisen_parameter": 1.1, "slope_cm-1_per_GPa": 0.9, "kinetic_energy_and_motion": "Rh 52%, As 41%"}, {"frequency_cm-1": 171, "symmetry": "E′", "allowed_in": "Raman and infrared", "gruneisen_parameter": 2.04, "slope_cm-1_per_GPa": 2.2, "kinetic_energy_and_motion": "Cr 40%, Rh 31%, As 29%"}, {"frequency_cm-1": 176, "symmetry": "A2′", "allowed_in": "neither Raman nor infrared", "gruneisen_parameter": 2.17, "slope_cm-1_per_GPa": 2.4, "kinetic_energy_and_motion": "Cr 58%, Rh 42%"}, {"frequency_cm-1": 177, "symmetry": "A1′", "allowed_in": "Raman", "gruneisen_parameter": 1.99, "slope_cm-1_per_GPa": 2.2, "kinetic_energy_and_motion": "Cr 72%, Rh 28%"}, {"frequency_cm-1": 184, "symmetry": "E″", "allowed_in": "Raman", "gruneisen_parameter": 2.36, "slope_cm-1_per_GPa": 2.7, "kinetic_energy_and_motion": "Cr 99%"}, {"frequency_cm-1": 217, "symmetry": "A2″", "allowed_in": "infrared", "gruneisen_parameter": 2.2, "slope_cm-1_per_GPa": 3.0, "kinetic_energy_and_motion": "Cr 66%, As 33%"}, {"frequency_cm-1": 224, "symmetry": "A1′", "allowed_in": "Raman", "gruneisen_parameter": 2.21, "slope_cm-1_per_GPa": 3.1, "kinetic_energy_and_motion": "Rh 72%, Cr 28%"}, {"frequency_cm-1": 234, "symmetry": "E′", "allowed_in": "Raman and infrared", "gruneisen_parameter": 1.88, "slope_cm-1_per_GPa": 2.8, "kinetic_energy_and_motion": "As 58%, Cr 34%; stretches Rh–As"}, {"frequency_cm-1": 253, "symmetry": "A2″", "allowed_in": "infrared", "gruneisen_parameter": 2.57, "slope_cm-1_per_GPa": 4.1, "kinetic_energy_and_motion": "As 75%, Rh 22%; stretches Rh–As"}, {"frequency_cm-1": 256, "symmetry": "E′", "allowed_in": "Raman and infrared", "gruneisen_parameter": 2.01, "slope_cm-1_per_GPa": 3.2, "kinetic_energy_and_motion": "As 68%, Rh 28%; stretches Rh–As"}, {"frequency_cm-1": 260, "symmetry": "E′", "allowed_in": "Raman and infrared", "gruneisen_parameter": 2.04, "slope_cm-1_per_GPa": 3.3, "kinetic_energy_and_motion": "As 65%, Rh 30%; stretches Rh–As"}], "bulk_modulus_GPa": 159, "percent_change_of_axes_for_1_percent_of_volume": {"a": 0.29, "c": 0.43}}, "ground_state": {"method": "r²SCAN", "program": "dft", "energy_above_hull_meV_per_atom": 0, "magnetic_order": "antiferromagnetic"}, "notes_on_the_results": {"notes": ["If it's really a metal, free electrons largely hide the infrared lines.", "A separate calculation of its harmonic spectrum, by frozen waves, found no imaginary mode at its own wavevectors.", "The remaining notes are on the crystal's structure and ground state.", "Learned potentials relaxed some other structures of this formula and put them higher, and DFT didn't calculate them, so one may still be lower.", "A non-collinear magnetic order, of which none was calculated, is likely to be lower.", "In its magnetic order, a distortion strains the crystal by up to 0.3% and shifts atoms by up to 0.04 Å, which is averaged out in the structure that is given."]}, "run_times": {"this_property": ["r²SCAN relaxation in a fixed cell, 7 runs (18 atoms, 336 k-points, spin-polarised): from 65 s (1 step) to 2.2 min (4 steps) on 16 vCPUs (AMD EPYC), summing to 12 min.", "r²SCAN finite-difference Γ-point phonons with their ground state, 3 runs (18 atoms, 336 k-points, spin-polarised): 2.2 to 2.5 h each on 16 vCPUs (AMD EPYC), summing to 7.0 h.", "Together these used 116 vCPU-hours."]}}